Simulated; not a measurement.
{"formula": "Al7BN8", "space_group": "Cm", "property": "point defect", "of": {"defect": "As on Al's site", "site": ["Al", "4b", 0.3422, 0.2446, 0.1726]}, "method": {"name": "HSE06 supercell at one k-point, with the atoms relaxed from where r²SCAN left them after a search in PBEsol, and corrected for its size, with r²SCAN's changes of energy in a larger supercell of 240 atoms", "program": "VASP 6.6.1, with our DFT code for the band gap and the permittivities, and pydefect 0.10.1 for the correction", "known_error": "This sort of defect wasn't checked systematically, but donors' levels deeper than 0.1 eV were 0.3 eV from measured ones on average, and anion vacancies' 0.5 eV; those tests had no larger supercell and no relaxation in the hybrid. This method failed a later check on impurities of many sorts, though it would have passed without the cases in Ge. It missed 11 of 52 measured levels, and we allowed at most a fifth. With each missed one put at a band edge, it was off by 17% of the gap on average, and a guess of mid-gap by 24%. That leaves out 54 more, which it hadn't settled or hadn't been run for. Of the 33 in hosts other than Ge it missed 2, and was off by 9%, against that guess's 24%."}, "notes": ["Only the nearest neighbours are listed, so longer bonds may be left out. An element's sites are numbered in the order in which the structure lists them.", "The remaining notes are on the crystal's structure and ground state.", "The gap in r²SCAN is typically 20 to 30% too narrow, by our tests."], "caution": "Some of these results are doubtful; see the notes after them.", "structure": {"cell": {"a": 9.765, "b": 6.091, "c": 7.182, "beta": 132.7}, "sites": [["Al", "2a", 0, 0, 0], ["Al", "2a", 0.0951, 0, 0.6771], ["Al", "2a", 0.5158, 0, 0.004], ["Al", "4b", 0.2637, 0.2519, 0.5113], ["Al", "4b", 0.3422, 0.2446, 0.1726], ["B", "2a", 0.5887, 0, 0.6741], ["N", "2a", 0.3235, 0, 0.0039], ["N", "2a", 0.4203, 0, 0.6709], ["N", "2a", 0.7938, 0, 0.9766], ["N", "2a", 0.9055, 0, 0.6749], ["N", "4b", 0.0727, 0.2707, 0.5221], ["N", "4b", 0.1504, 0.2458, 0.1743]], "relaxed_in": "r²SCAN", "starting_structure": "an ordered model of a disordered alloy, made by putting other elements into a structure from the Materials Project or the Crystallography Open Database and relaxing it with the learned potential PET-OMat"}, "values": {"host_band_gap_eV": 5.06, "stable_charges": null, "transition_levels": [{"charges": "+2/0", "above_valence_band_eV": 3.09, "below_conduction_band_eV": 1.97}, {"charges": "0/-2", "above_valence_band_eV": 4.24, "below_conduction_band_eV": 0.82}, {"charges": "-2/-4", "above_valence_band_eV": null, "below_conduction_band_eV": null}]}, "ground_state": {"method": "r²SCAN", "program": "our DFT code", "energy_above_hull_meV_per_atom": 136, "magnetic_order": "none"}, "notes_on_the_results": {"notes": ["Charges from +2 to −4 were calculated, in a supercell of 96 atoms whose images lie 9.8 Å apart. There, at one mean-value k-point, away from Γ, VASP relaxed 99 defect structures with PBEsol, and then, with r²SCAN, the best at each charge that the defect held. A relaxation stops, often at its first step in the second functional, once it is predicted to gain under 4 meV more in the first or 8 meV in the second, and that gain is counted. One that runs out of steps may have up to 50 meV left. The size correction (after Kumagai and Oba) uses a static permittivity of 8.9 to 9.6 by axis. Each of three sites of Al had its own search through the charges. The numbers here are for the site Al5, on which the defect costs least in r²SCAN, to within 0.05 eV, at a charge of 0. Of the five sites that Al has, only three were calculated.", "VASP then relaxed the perfect cell and seven of the defect's structures in HSE06, on the same lattice. The perfect cell's atoms moved by up to 0.01 Å, which gained 0.01 eV, and the defect's structures were given the same moves beforehand. The valence-band top is the perfect cell's highest level, moved by r²SCAN's step from its k-point to the true top. The gap of 5.06 eV is HSE06's by our DFT code on r²SCAN's structure, less the 0.03 eV by which relaxing narrowed it at the cell's k-point.", "The study in r²SCAN has these doubts. At a charge of −4, but for the move of the conduction-band bottom to HSE06's, electrons are bound hardly more deeply than in the perfect crystal, if at all, and may lie on the host. So that charge isn't counted. Whether a charge more negative than −2 is stable isn't known, since that turns on an energy that this method can't give. The hybrid started only from its structures, so a level beside a charge of −4 isn't settled here either.", "With r²SCAN, VASP also relaxed the states that are stable or nearly so in a larger supercell, of 240 atoms whose images lie 14.4 Å apart, and corrected them likewise. That changed their energies by −0.06 eV at +2, −0.02 eV at +1, −0.03 eV at 0, −0.02 eV at −1, +0.07 eV at −2, −0.04 eV at −3 and −0.78 eV at −4. HSE06 wasn't run in that cell, and its energies at those charges are given the same changes. A still larger cell might move a level by up to as much again, either way.", "As the Fermi level rises through the gap, the defect's charge seems to go from +2 to 0, then −2, then −4. (+2/0) lies 3.09 eV above the valence-band top and 1.97 eV below the conduction-band bottom. It takes more than one electron at once (negative U), and there the charge +1 lies 0.36 eV higher. (0/−2) lies 4.24 eV above the valence-band top and 0.82 eV below the conduction-band bottom. It takes more than one electron at once (negative U), and there the charge −1 lies 0.20 eV higher. (−2/−4) isn't settled, and came out 4.52 eV above the valence-band top and 0.54 eV below the conduction-band bottom. It takes more than one electron at once (negative U), and there the charge −3 lies 0.29 eV higher.", "Counting from the valence-band top, the study from r²SCAN's energies, in HSE06's gap of 5.09 eV on r²SCAN's structure, has (+2/0) at 3.16 eV; (0/−2) at 4.32 eV; (−2/−4) at 4.59 eV. Not all of that study's levels are settled.", "At a charge of +2, it has 4 N at 1.76 to 1.83 Å, where Al had 4 N at 1.85 to 1.93 Å. At a charge of 0, it has 4 N at 1.91 to 2.09 Å, where Al had 4 N at 1.85 to 1.93 Å, and lies 0.3 Å off the site. At a charge of −2, it has 3 N at 2.00 to 2.10 Å, where Al had 4 N at 1.85 to 1.93 Å (of which 1 N is now 2.90 Å away), and lies 0.5 Å off the site, and one N atom has moved 0.7 Å away from the defect's site. At a charge of −4, it has 2 N at 2.16 Å and 4 Al at 2.47 to 2.61 Å, where Al had 4 N at 1.85 to 1.93 Å (of which 2 N are now 2.78 to 2.93 Å away), and lies 0.7 Å off the site.", "The defect's own relaxation in HSE06 gained 0.07 eV at +2, 0.01 eV at +1, 0.01 eV at 0, 0.03 eV at −1, 0.02 eV at −2, 0.01 eV at −3 and 0.01 eV at −4.", "The following capture's numbers are only for information, and aren't settled, since one of its two states isn't counted as stable. At a charge of 0 the defect can capture a hole from the valence-band top, which frees 2.73 eV. The atoms then move, by 1.9 amu^½ Å in mass-weighted distance, and give 1.04 eV to phonons, so the emission peaks at 1.69 eV. Of that relaxation, 0.23 eV is the correction for the cell's size, mostly for the ions' polarisation beyond it. The motion and its forces are only those within the cell. By the forces that set off that motion, the phonons' mean energy is 80 meV, and so the Huang–Rhys factor is 13. That makes the band 0.68 eV wide at half its height in the cold, and 0.71 eV at 300 K. The two states' parabolas cross 0.69 eV up, which is the classical barrier to capture without light. Any error in HSE06's gap passes into these energies. This capture is at the level (+1/0), 2.73 eV above the valence-band top and 2.33 eV below the conduction-band bottom. That isn't among the levels above, since the state at a charge of +1 misses being stable by 0.36 eV where it comes nearest. In that state, with one unpaired electron and 81% of the atoms' spin on two N and one As, it has 4 N at 1.85 to 2.03 Å, where Al had 4 N at 1.85 to 1.93 Å.", "The levels on the other sites are only for information, and are from r²SCAN's energies in the first supercell, counted from HSE06's valence-band top. On Al4 it costs 0.12 eV less in mid-gap, and has (+2/0) at 3.34 eV; (0/−1) at 4.44 eV; (−1/−2) at 4.67 eV. On Al3 it costs 0.47 eV more in mid-gap, and has (+2/0) at 3.07 eV; (0/−2) at 4.81 eV.", "HSE06 often makes so wide a gap too narrow, by a few tenths of an eV or, in the widest, by over 2 eV, so levels may lie further from one edge or both than is given, and one just inside the true gap may be missed.", "This defect has no settled list of stable charges in HSE06 or DD-RSH-CAM, so the functionals aren't compared on those, or on whether it has donor or acceptor levels. Of the levels that can be compared, (+2/0) differs most: r²SCAN, HSE06 and DD-RSH-CAM put it 62%, 61% and 65% of the way up their gaps, and differ by 4% of the gap. Levels that aren't settled in HSE06 or DD-RSH-CAM are left out of this comparison, and the functionals may differ more on those. These results aren't independent: each hybrid starts from r²SCAN's structures and spins and tries no other charge, and r²SCAN takes HSE06's band edges.", "Across a series of dopants on Al's site in this crystal, r²SCAN, HSE06 and DD-RSH-CAM agree on the trend of the levels that all three give as values. Among 6 dopants, 19 pairs of those levels have the same charges and lie at least 5% of the gap apart in some functional, and all three put 19 of these pairs in the same order. That leaves out any level that one of them doesn't settle, on which they may agree less. On whether a dopant can turn positive, negative, both or neither anywhere in the gap, they agree for 6 of the 6 whose stable charges all three give."]}, "run_times": {"this_property": ["Our DFT code, r²SCAN single point (16 atoms, 4×4×4 k-mesh): 10 s on 4 vCPUs (AMD EPYC).", "Our DFT code, HSE06 single point (16 atoms, 32 k-points): 18 s on 16 vCPUs (AMD EPYC).", "Our DFT code, r²SCAN single point with band energies (16 atoms, 108 k-points, bands at 4 k-points): 11 s on 4 vCPUs (AMD EPYC).", "Our DFT code, r²SCAN DFPT Γ-point phonons, permittivity and Born charges with their ground state (16 atoms, 4×4×4 k-mesh, further k-points of its own for the field's response): 24 s on 16 vCPUs (AMD EPYC).", "pydefect, finite-size charge corrections, 104 runs: 1 to 4 s each on 4 vCPUs, summing to 4.0 min.", "Its runs, timed or not, include those on the perfect crystal, and the semilocal search for the defect's structures."]}}